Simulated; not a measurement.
{"formula": "Fe7Pt", "space_group": "Im-3m", "property": "plasma frequency and Fermi velocity", "method": {"name": "r²SCAN", "program": "The DFT code and BoltzTraP2 26.3.1", "known_error": "In our tests on 28 metals, its plasma frequencies missed the measured ones by 13% in the median and were mostly too high, most of all in the magnets Fe and FeSn, at 1.7 and 2.6 times the measured."}, "notes": ["BoltzTraP2 interpolated the bands from 84 irreducible k-points. The sums over the Fermi surface are at 300 K, without spin–orbit coupling. The plasma frequency is Drude's, unscreened. All electrons are taken to have one mean free path λ, which isn't calculated. Correlations that make electrons heavier are left out.", "These are the figures of the magnetic order that is given, and can change much with that order.", "The remaining notes are on the crystal's structure and ground state.", "r²SCAN puts the magnetic metals Cr, Fe and Co too low in energy beside many of their compounds, so one that has been made can seem unstable, most of all where that element is among its competing phases.", "r²SCAN can give a metal moments that are too large, or that the real one lacks, and can choose the wrong order."], "structure": {"cell": {"a": 5.827}, "sites": [["Fe", "6b", 0, 0.5, 0.5], ["Fe", "8c", 0.25, 0.25, 0.25], ["Pt", "2a", 0, 0, 0]], "relaxed_in": "r²SCAN", "starting_structure": "a calculated one, made by putting other elements into a structure from the Materials Project or the Crystallography Open Database and relaxing it with the learned potential PET-OMat"}, "values": {"plasma_frequency_eV": 5.67, "rms_fermi_velocity_1e5_m_per_s": 6.96, "resistivity_times_mean_free_path_1e-16_ohm_m2": 13.2, "spin_polarisation_of_current_percent": 72}, "ground_state": {"method": "r²SCAN", "program": "dft", "energy_above_hull_meV_per_atom": 9, "magnetic_order": "ferromagnetic"}, "notes_on_the_results": {"notes": ["The mean plasma frequency is 5.25 eV for the majority spin and 2.14 eV for the minority spin, which add in squares. In these sums the two spins have 0.13 and 0.19 states per eV and atom, with root-mean-square velocities of 10.2 and 3.39 × 10⁵ m/s. With one relaxation time, the current's spin polarisation is 72%, in favour of the majority spin.", "The remaining notes are on the crystal's structure and ground state.", "Another structure of this formula, one from our own calculations in space group Cmmm, lies 5 meV per atom below the crystal."]}, "run_times": {"this_property": ["r²SCAN single point with band energies, 2 runs (8 atoms, 10×10×10 k-mesh, spin-polarised): 20 s (bands at 35 k-points) and 25 s (bands at 84 k-points) on 4 vCPUs (AMD EPYC).", "r²SCAN single point with band energies (8 atoms, 10×10×10 k-mesh, bands at 320 k-points, spin-polarised): 19 s on 16 vCPUs (AMD EPYC).", "BoltzTraP2, band interpolation and Boltzmann transport, 2 runs (8 atoms, 19 bands): 41 s (84 irreducible k-points) and 43 s (35 irreducible k-points) on 4 vCPUs (Intel Xeon).", "Together these used 14 vCPU-minutes."]}}